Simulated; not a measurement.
{"formula": "C8H9N3O", "space_group": "P-1", "property": "band gap under pressure", "method": {"name": "r²SCAN+rVV10, from cells of slightly less and more volume with the shape and atoms relaxed, at 0 K", "program": "dft", "known_error": "In our tests of r²SCAN on nine mostly stiff crystals without moments, the gap's dE/d ln V was on average 1.0 eV from the measured one and its dE/dP 7 meV per GPa, though a soft crystal's error per GPa can be many times that."}, "notes": ["Its molecules, chains or layers are only weakly bound to one another, so the modulus, and any slope per GPa, is rough.", "The remaining notes are on the crystal's structure and ground state.", "In a crystal of molecules, the gap in r²SCAN+rVV10 was typically 35 to 45% narrower than by G₀W₀ in our tests."], "caution": "Some of these results are doubtful; see the notes after them.", "structure": {"cell": {"a": 6.552, "b": 7.086, "c": 8.64, "alpha": 76.69, "beta": 75.59, "gamma": 81.94}, "sites": [["C", "2i", 0.2009, 0.0562, 0.3087], ["C", "2i", 0.1999, 0.6487, 0.3577], ["C", "2i", 0.2208, 0.9721, 0.1797], ["C", "2i", 0.2431, 0.0851, 0.0169], ["C", "2i", 0.2457, 0.6798, 0.0653], ["C", "2i", 0.2699, 0.9965, 0.8895], ["C", "2i", 0.2957, 0.1128, 0.7295], ["C", "2i", 0.3021, 0.6977, 0.7747], ["H", "2i", 0.1951, 0.4992, 0.3499], ["H", "2i", 0.1879, 0.9752, 0.4322], ["H", "2i", 0.0531, 0.6977, 0.4356], ["H", "2i", 0.155, 0.6392, 0.7781], ["H", "2i", 0.2036, 0.2123, 0.2854], ["H", "2i", 0.2408, 0.2417, 0.9982], ["H", "2i", 0.4269, 0.5797, 0.7833], ["H", "2i", 0.3333, 0.659, 0.4089], ["H", "2i", 0.3494, 0.8014, 0.6609], ["O", "2i", 0.2409, 0.5035, 0.0835], ["N", "2i", 0.2238, 0.77, 0.1946], ["N", "2i", 0.2749, 0.7959, 0.9105], ["N", "2i", 0.3162, 0.2165, 0.6028]], "relaxed_in": "r²SCAN+rVV10", "starting_structure": "a measured one from the Crystallography Open Database"}, "values": {"gap_slope_with_pressure_meV_per_GPa": -76.7, "gap_slope_with_log_volume_eV": 0.97, "least_direct_gap_slope_with_log_volume_eV": 0.85, "hydrostatic_bulk_modulus_GPa": 12.6}, "ground_state": {"method": "r²SCAN+rVV10", "program": "dft", "energy_above_hull_meV_per_atom": 243, "band_gap_eV": 2.23, "magnetic_order": "none"}, "notes_on_the_results": {"notes": ["With 2% less and more volume (steps of 0.02 in ln V), and the shape and atoms relaxed, the pressure changes by +0.27 and −0.23 GPa, which is a bulk modulus of 12.6 GPa. Each 1% of volume changes a by 0.50%, b by 0.20% and c by 0.32%, and the angles too.", "The r²SCAN+rVV10 gap changes by −19 meV when squeezed and by +19 meV when stretched, so dE/d ln V is 0.97 eV and dE/dP is −76.7 meV per GPa.", "The least direct gap changes by −17 meV when squeezed and by +17 meV when stretched, so its dE/d ln V is 0.85 eV and its dE/dP is −67.5 meV per GPa.", "A slope of under 1 eV in the volume is within the method's error, so even its sign is unsure.", "The remaining notes are on the crystal's structure and ground state.", "Its volume ends 6% smaller than in the measured structure from which it began. The calculation leaves out thermal and zero-point expansion."]}, "run_times": {"this_property": ["r²SCAN+rVV10 relaxation in a fixed cell, 11 runs (42 atoms, 120 k-points): from 12 s (2 steps) to 89 s (10 steps) on 16 vCPUs, summing to 6.3 min.", "r²SCAN+rVV10 single point with band energies, 3 runs (42 atoms, 32 k-points): from 6 s to 15 s (both of those: bands at 77 k-points) on 16 vCPUs (AMD EPYC), summing to 28 s.", "Together these used 1.8 vCPU-hours."]}}